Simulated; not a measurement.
{"material": "A free film of monoclinic (P2₁/c) ZrO2 with (111) faces, 5 layers of cations thick, at its crystal's own lattice, with 4 × (O replaced by 2 F) on each face of the cell", "series": ["A free film of monoclinic (P2₁/c) ZrO2 with (111) faces, 5 layers of cations thick, at its crystal's own lattice, with both faces ended alike. What changes is the ending.", "A free film of a compound in the phase monoclinic (P2₁/c) with (111) faces, 5 layers of cations thick, at its crystal's own lattice, with 4 × (O replaced by 2 F) on each face of the cell. What changes is the compound.", "A free film of ZrO2 with faces that come from the fluorite cube's {111}, 5 layers of cations thick, at its crystal's own lattice, with 4 × (O replaced by 2 F) on each face of the cell. What changes is the phase and its face.", "A free film of monoclinic (P2₁/c) ZrO2 with (111) faces, 5 layers of cations thick, at its crystal's own lattice, with n × (O replaced by 2 F) on each face of the cell. What changes is the number n.", "A free film of monoclinic (P2₁/c) ZrO2 with (111) faces, at its crystal's own lattice, with 4 × (O replaced by 2 F) on each face of the cell. What changes is the thickness."], "method": "Plane-wave PAW DFT in VASP 6.6.1, with static nuclei and a 600 eV cutoff, on a neutral periodic film of Zr20O32F16 with 14 Å of vacuum and a dipole correction. It was cut from the crystal's r²SCAN+rVV10 structure (indexed on a cell of 5.130, 5.234 and 5.291 Å at 90.0°, 99.1° and 90.0°), with a face of 7.328 × 7.442 Å at 115.0°. Energies are on a 1×2 k-mesh that is shifted off Γ. Levels are on a 2×2 one with Γ, which can miss a band's edge, and so are HSE06's energies, as differences from r²SCAN+rVV10's. One-shot HSE06 is HSE06's energy and levels on r²SCAN+rVV10's orbitals, without self-consistency. There is no vibrational energy, substrate or electrode. The learned potential PET-MAD, with an electrostatic term of ours, relaxed 1568 arrangements of a face on 3 cuts of the crystal, with the inside held, and then 80 whole films. It also relaxed 4 starts made from the forms that like films take at another thickness or strain, in a smaller cell or in a like compound. This film comes from such a start. With steps from PET-MAD, r²SCAN+rVV10 relaxed 9 structures, and this is the lowest that keeps the phase. The others ended +0.08, +0.20, +0.30, +0.34, +0.35, +0.43, +0.45 and +0.78 eV from it. No larger cell was searched, and no other phase unless this film or a like one fell into it. Every atom was free, with no symmetry. The other functionals' values are single points on that structure and on its crystal's. By our own marks, a film keeps its phase if at most a twentieth of its middle layers' bonds break, as few are new, and as vectors they lie within 0.42 Å of the crystal's on average. A bond that moves by over 1.2 Å counts as broken.", "known_errors": ["We have no measured energy for this sort of ending.", "The crystals' ionisation energies in HSE06, one-shot or self-consistent, against 9 from photoemission on oxides and GaN: 7% off on average (our mark is 10%), and 3 are too large in size; the changes between them are 71% off (mark 50%), and 24 of 27 go the right way. This missed our marks.", "A search with twice the effort, from another seed, found a lower form, by over 0.02 J/m², in 3 of 34 films with an ending or moved ions that keep their phase. The largest gain was 0.09 J/m², or 8% of their mean surface energy.", "The records give the forms so found, but a film with no such start may have missed as much.", "In PBEsol, Quantum ESPRESSO's energies for each area differ from VASP's by 1.1% on average, in 82 of our bare films.", "On average over the 319 of our bare ZrO2 films that had both, one-shot HSE06 differs from self-consistent HSE06 by 0.2% in the energy for each area, +0.05 eV (+0.6%) in the ionisation energy and +0.12 eV (+2.4%) in the gap."], "doubts": ["It was cut through a plane of cations, which left at least one face grooved or stepped, with its outer plane only partly filled. Its layers here are equal groups of cations in order of their heights as cut, and one may span two planes."], "thickness_at_the_crystal's_density_nm": 1.42, "r²SCAN+rVV10_phase": "Of the 61 bonds that its middle has as cut, it has broken 0, and it has made 0 new. As vectors they lie 0.08 Å from the crystal's. The coordination there is 6.7. So it keeps its phase.", "energies": {"about": "The film's energy over that of its crystal and the gases, for the area of its two faces, so it's their mean. The cell takes up 16 HF and gives off 8 H2O, as free molecules at 0 K.", "surface_energy_J_per_m2": {"r²SCAN+rVV10": -0.882, "r²SCAN": -1.056, "PBEsol": -0.835, "LDA": -0.888, "one-shot HSE06": -0.95}, "the_compound's_usual_phase": "monoclinic (P2₁/c)", "the_film's_energy_over_that_phase's_crystal_and_the_gases_meV_per_cation": {"r²SCAN+rVV10": -272.0, "r²SCAN": -325.6, "PBEsol": -257.5, "LDA": -273.8, "one-shot HSE06": -292.9}, "coverage": "8.09 × (O replaced by 2 F) per nm²", "energy_of_the_change_from_the_bare_film_eV": {"for": "each (O replaced by 2 F)", "r²SCAN+rVV10": -1.886, "r²SCAN": -1.848, "PBEsol": -1.633, "LDA": -1.856, "one-shot HSE06": -1.69, "methods_agree_on_the_sign": "yes"}}, "r²SCAN+rVV10_stress": {"about": "The film's stress beyond its crystal's, as the mean of its two faces. It's positive where a face would shrink, and x is along the cell's first axis.", "surface_stress_N_per_m": {"xx": 1.39, "yy": 1.12, "xy": -0.16}}, "levels_eV": {"the_top's_vacuum_over_the_bottom's": {"r²SCAN+rVV10": 0.62, "r²SCAN": 0.62, "PBEsol": 0.56, "LDA": 0.55}, "about_the_edges": "Against the vacuum beside each face. The film's own edges are its last filled and first empty levels, wherever in the film they lie. The crystal's edges are those of the bulk, placed by the mean potential at the middle layers' cations, so they leave out surface states and confinement.", "the_film's_own_edges": {"r²SCAN+rVV10": {"top": {"ionisation_energy": 9.34, "electron_affinity": 5.11}, "bottom": {"ionisation_energy": 8.73, "electron_affinity": 4.49}, "gap": 4.23}, "one-shot HSE06": {"top": {"ionisation_energy": 10.08, "electron_affinity": 4.65}, "bottom": {"ionisation_energy": 9.46, "electron_affinity": 4.04}, "gap": 5.42}}, "the_crystal's_edges": {"r²SCAN+rVV10": {"top": {"ionisation_energy": 9.36, "electron_affinity": 5.21}, "bottom": {"ionisation_energy": 8.74, "electron_affinity": 4.59}, "gap": 4.15}, "one-shot HSE06": {"top": {"ionisation_energy": 10.09, "electron_affinity": 4.78}, "bottom": {"ionisation_energy": 9.47, "electron_affinity": 4.16}, "gap": 5.31}}, "change_in_the_crystal's_ionisation_energy_from_the_bare_film_as_the_faces'_mean": {"r²SCAN+rVV10": 1.85, "one-shot HSE06": 1.85, "methods_agree_on_the_sign": "yes"}}, "r²SCAN+rVV10_structure": {"about": "Coordinations are Hoppe's effective ones, with their weighted bond lengths. An anion's charge is Bader's, with its hydrogens'. A face's anions are those down to 1.2 Å under its outer layer of cations.", "space_group_within_0.05_A": "P1", "its_cut_leaves_two_like_faces": false, "the_crystal": {"coordination": 6.7, "bond_A": 2.143, "bader_charge_e": 2.67, "anions": ["4 O on 3 cations at 2.10 Å, -1.31 e", "4 O on 4 cations at 2.21 Å, -1.36 e"]}, "layers_of_cations_from_the_top": {"coordination": [6.3, 6.4, 6.7, 6.5, 6.4], "bond_A": [2.093, 2.13, 2.142, 2.127, 2.113], "bader_charge_e": [2.74, 2.69, 2.67, 2.69, 2.76]}, "each_face's_anions_and_any_foreign_ones_inside": {"top": ["3 F on 1 cation at 1.89 Å, -0.67 e", "4 F on 2 cations at 2.12 Å, -0.75 e", "1 F on 3 cations at 2.27 Å, -0.78 e", "2 O on 3 cations at 2.10 Å, -1.30 e"], "bottom": ["1 F on 1 cation at 1.89 Å, -0.67 e", "6 F on 2 cations at 2.14 Å, -0.75 e", "4 O on 3 cations at 2.12 Å, -1.30 e"], "inside": ["1 F on 3 cations at 2.30 Å, -0.80 e"]}, "cell_A": [[7.328, 0.0, 0.0], [-3.15, 6.743, 0.0], [0.0, 0.0, 32.0]], "fractional_positions": {"F": "0.4633 0.7213 0.7820; 0.5408 0.1371 0.7664; 0.7977 0.9886 0.7200; 0.2199 0.8596 0.7167; 0.7376 0.4696 0.7030; 0.4185 0.6301 0.6993; 0.3241 0.2446 0.6875; 0.0059 0.3464 0.6796; 0.2090 0.1549 0.3541; 0.4900 0.0529 0.3352; 0.6498 0.3249 0.2794; 0.4211 0.8913 0.2693; 0.9935 0.2871 0.2686; 0.7495 0.8676 0.2554; 0.9380 0.6390 0.2465; 0.2652 0.5663 0.2180", "Zr": "0.5025 0.9028 0.7378; 0.2552 0.9845 0.6542; 0.8182 0.0515 0.6533; 0.8519 0.5406 0.6486; 0.2987 0.4665 0.6469; 0.6267 0.6492 0.5657; 0.1839 0.7186 0.5640; 0.6602 0.1277 0.5603; 0.2183 0.1933 0.5565; 0.9886 0.3102 0.4768; 0.5484 0.3777 0.4732; 0.0160 0.7812 0.4705; 0.5823 0.8522 0.4689; 0.3467 0.9608 0.3911; 0.9061 0.0388 0.3869; 0.9538 0.5122 0.3783; 0.3973 0.4593 0.3774; 0.7423 0.6308 0.2960; 0.7239 0.0854 0.2942; 0.2062 0.5986 0.2744", "O": "0.5345 0.0026 0.6721; 0.9451 0.8473 0.6598; 0.1775 0.6735 0.6350; 0.5762 0.5198 0.6280; 0.1357 0.1802 0.6213; 0.7892 0.2763 0.6149; 0.6963 0.9070 0.5993; 0.3494 0.0098 0.5913; 0.8987 0.6554 0.5820; 0.3044 0.5081 0.5779; 0.5380 0.3354 0.5454; 0.9426 0.1835 0.5396; 0.4942 0.8341 0.5326; 0.1401 0.9336 0.5247; 0.0665 0.5695 0.5093; 0.7131 0.6677 0.5014; 0.2662 0.3222 0.4940; 0.6681 0.1685 0.4889; 0.9017 0.9962 0.4574; 0.3084 0.8535 0.4529; 0.8568 0.4915 0.4426; 0.5163 0.5992 0.4334; 0.4271 0.2354 0.4179; 0.0774 0.3245 0.4125; 0.6281 0.9820 0.4074; 0.0292 0.8310 0.4005; 0.2717 0.6610 0.3748; 0.6791 0.5120 0.3582; 0.8746 0.2505 0.3457; 0.7840 0.8897 0.3309; 0.0132 0.6432 0.3187; 0.4148 0.5405 0.3062"}}, "notes_on_the_results": {"doubts": ["It lies on another cut of the crystal than the one that breaks the fewest bonds, on which it ended higher or left its phase. Like films may lie on either cut, and a difference between them can be mainly due to that.", "The bare film that its change counts from lies on another cut of the crystal, so that change includes rearranging the film from one cut to the other."]}, "run_times": ["a crystal's r²SCAN+rVV10 relaxation in VASP, with steps from PET-MAD (12 atoms): 274 s on 16 vCPUs (AMD EPYC).", "a search of the faces with the learned potential PET-MAD, 7 runs (60 to 68 atoms): 207 to 1,217 s each on 16 vCPUs (AMD EPYC, Intel Xeon).", "a film's r²SCAN+rVV10 relaxation in VASP, with steps from PET-MAD, 10 runs (60 to 68 atoms): 558 to 2,133 s each on 16 vCPUs (AMD EPYC).", "relaxations with the learned potential PET-MAD, 5 runs (60 to 68 atoms): 23 to 40 s each on 8 vCPUs (AMD EPYC, Intel Xeon).", "a film's single points in VASP, in r²SCAN+rVV10, r²SCAN, PBEsol and the LDA, with Bader's charges by critic2, 2 runs (60 to 68 atoms): 962 to 1,462 s each on 16 vCPUs (Intel Xeon).", "a film's one-shot HSE06 single point in VASP, after one in r²SCAN+rVV10 (68 atoms): 1,266 s on 32 vCPUs (AMD EPYC).", "a crystal's single points in VASP, in r²SCAN+rVV10, r²SCAN, PBEsol and the LDA, with Bader's charges by critic2 (12 atoms): 274 s on 8 vCPUs (AMD EPYC).", "a crystal's one-shot HSE06 single point in VASP, after one in r²SCAN+rVV10, 2 runs (12 atoms): 165 to 197 s each on 8 vCPUs (AMD EPYC, Intel Xeon).", "a crystal's single points in VASP, in r²SCAN+rVV10, r²SCAN, PBEsol and the LDA, with Bader's charges by critic2 (12 atoms): 179 s on 16 vCPUs (AMD EPYC).", "a film's one-shot HSE06 single point in VASP, after one in r²SCAN+rVV10 (60 atoms): 1,140 s on 16 vCPUs (AMD EPYC).", "a molecule's r²SCAN+rVV10 relaxation in VASP, and its single points in the other functionals, 2 runs (2 to 3 atoms): 457 to 496 s each on 16 vCPUs (AMD EPYC)."]}